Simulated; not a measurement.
{"formula": "CaMg4Pd15", "space_group": "P4/mmm", "property": "Bader charges", "method": {"name": "r²SCAN, with Bader's analysis of the density", "program": "our DFT code", "known_error": "In our tests on over 100 crystals, our DFT code's and VASP's mean charges of an element differed by 0.01 e in the median, and by about 0.3 e at most, in perchlorates, where our DFT code's match a calculation with all the electrons."}, "notes": ["Sites are numbered by element in the order of the structure's list, and are given only where an element's atoms differ by 0.05 e or more.", "A Bader charge is not an oxidation state: in a salt it's usually smaller, and in an alloy it also counts how the atoms share the space.", "Our own script averages the atoms' charges, and gives any maximum of the density on a bond between two like atoms of a non-metal or metalloid to those atoms.", "Electrons between the atoms, as in an electride, count as an atom's unless the density has a maximum there."], "values": {"mean_charges_e": {"Ca": 1.33, "Mg": 1.62, "Pd": -0.52}, "charges_of_unlike_sites_e": {"Pd1": -0.5, "Pd2": -0.56, "Pd3": -0.5, "Pd4": -0.51, "Pd5": -0.49, "Pd6": -0.56}, "mean_basin_volumes_Å3": {"Ca": 11.2, "Mg": 5.4, "Pd": 18.6}}, "structure": {"cell": {"a": 3.977, "c": 19.693}, "sites": [["Ca", "1a", 0, 0, 0], ["Mg", "2g", 0, 0, 0.206], ["Mg", "2g", 0, 0, 0.402], ["Pd", "1c", 0.5, 0.5, 0], ["Pd", "2e", 0, 0.5, 0.5], ["Pd", "2h", 0.5, 0.5, 0.2061], ["Pd", "2h", 0.5, 0.5, 0.4022], ["Pd", "4i", 0, 0.5, 0.1086], ["Pd", "4i", 0, 0.5, 0.3042]], "relaxed_in": "r²SCAN", "starting_structure": "a calculated one from the Alexandria database"}, "ground_state": {"method": "r²SCAN", "program": "our DFT code", "energy_above_hull_meV_per_atom": 20, "magnetic_order": "none"}, "run_times": {"this_property": ["Our DFT code, r²SCAN single point with Bader charges (20 atoms, 676 k-points): 60 s on 16 vCPUs (Intel Xeon)."]}}